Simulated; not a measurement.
{"property": "how strain changes a hop's barrier", "host": "bcc Nb", "formula": "Nb", "defect": "Cu on a site of Nb paired with a vacancy of Nb", "symbol": "Cu_Nb–v_Nb", "method": "Plane-wave PAW DFT, in a supercell of 128 sites with 4×4×4 k-points, Methfessel–Paxton smearing of 0.2 eV and the defect's own symmetry, at 0 K and without vibrations, dispersion or spin–orbit coupling. The starts are the lowest form and the highest saddle of the lowest path for long-range travel that a search with elastic bands had found in r²SCAN, without strain and with an older build. That path keeps the vacancy within 4.7 Å of the guest. PBEsol relaxed the atoms to 0.005 eV/Å without strain, and to 0.01 at each strain of the series. The saddle, to twice those forces, came from a minimum-mode search on 2×2×2 k-points that tested its curvature and order once but not its ends, and was mostly followed by relaxations across that mode and our own Newton steps along it. r²SCAN and RPBE each moved the atoms again, without strain. Each method has its own lattice and elastic constants, and its cutoff's middle is 390 eV in PBEsol, 450 eV in r²SCAN and 390 eV in RPBE. Each relaxed cell was searched for lower electronic states of that symmetry. A strained one starts from the unstrained structure and magnetic order, so another form may come lower under strain. Dipoles come from the stress less the perfect supercell's, averaged over the defect's own symmetry.", "known_error": "This kind missed its check against measurements. The main methods missed five measured migration volumes, all small and four of them in metals, by 93% of their mean size on average, and one in its sign. PBEsol came within 15% on average of ten activation volumes of diffusion in Cu, Ag, Au and Al, but those are mostly the vacancy's formation. Five interstitials' anisotropies at rest in bcc metals came within 4% on average, though four were measured only as one range. No compound or saddle's anisotropy was checked. The k-mesh suits the barrier and the migration volume, in which its error mostly cancels, but is coarse for each state's own relaxation volume and dipole. ", "definitions": "Strain and stress are positive in tension. The conventional cell's a lies along x and its b in the plane of x and y, and tensors are listed as xx, yy, zz, yz, xz and xy. The elastic dipole is minus the formation energy's slope in the strain, with the atoms' chemical potentials fixed. The relaxation volume is that energy's slope in the pressure, where 1 Å³ is 6.24 meV/GPa. It's the crystal's change of volume at a fixed number of sites. An atom's listed neighbours are only its nearest, and may leave out bonds that are over about a tenth longer. So these volumes and the series leave out the new site that a vacancy's atom may take elsewhere, which its formation volume and enthalpy would include. The barrier is the saddle's energy over the lowest form's, which needn't lie beside it, and leaves out the defect's formation. The migration dipole is the saddle's less the mean over the lowest form's orientations, and a positive migration volume means that pressure raises the barrier. Under biaxial strain the crystal is a film on the named plane with a free face, and under uniaxial stress a bar along the named direction with free sides, both by linear elasticity. Slopes are for the printed orientation under each equivalent plane or direction. The series takes at each sign the one that lowers the energy most, as if the defect could turn, and does so for the form and the saddle separately, so it gives the easiest copy of this hop, which needn't be enough for long-range travel. The barrier's slopes hold only while a strain splits the lowest form's orientations by less than kT.", "notes": ["PBEsol's C44 for niobium is about half the measured one.", "The test that the saddle is of first order didn't settle."], "host_crystal": {"space_group": "Im-3m", "a_b_c_Å": {"PBEsol": [3.271, 3.271, 3.271], "r²SCAN": [3.303, 3.303, 3.303], "RPBE": [3.329, 3.329, 3.329]}, "volume_per_atom_Å3": {"PBEsol": 17.51, "r²SCAN": 18.02, "RPBE": 18.45}, "bulk_modulus_GPa": {"PBEsol": 182, "r²SCAN": 175, "RPBE": 163}, "elastic_constants_in_PBEsol_GPa": {"C11": 265, "C12": 141, "C44": 15}}, "lowest_form": {"structure_in_PBEsol": {"point_group_within_0.04_Å": "4mm", "in_words": "One Cu has 8 Nb at 2.78 to 2.80 Å, and lies on a site of Nb, which in the perfect crystal has 8 neighbours at a mean 2.83 Å. A site of Nb, which in the perfect crystal has 8 neighbours at a mean 2.83 Å, is empty, with 8 Nb at 2.67 to 2.72 Å from its middle.", "nearest_atoms_Å": ["Cu -1.68 0.00 0.00", "Nb 0.11 1.53 -1.53", "Nb 0.11 1.53 1.53", "Nb 0.11 -1.53 -1.53", "Nb 0.11 -1.53 1.53", "Nb 3.25 1.56 -1.56", "Nb 3.25 1.56 1.56", "Nb 3.25 -1.56 -1.56", "Nb 3.25 -1.56 1.56", "Nb -3.21 -1.64 -1.64", "Nb -3.21 -1.64 1.64", "Nb -3.21 1.64 -1.64", "Nb -3.21 1.64 1.64"]}, "Bader_charges_and_volumes_in_PBEsol": "Cu -0.86 e and 16.3 Å³", "elastic_dipole_eV": {"PBEsol": [-13.8, -16.6, -16.6, 0.0, 0.0, 0.0], "r²SCAN": [-13.7, -16.2, -16.2, 0.0, 0.0, 0.0], "RPBE": [-12.2, -14.5, -14.5, 0.0, 0.0, 0.0]}, "relaxation_volume_Å3": {"PBEsol": -13.8, "r²SCAN": -14.0, "RPBE": -13.5}}, "saddle": {"structure_in_PBEsol": {"point_group_within_0.04_Å": "-3m", "in_words": "One Cu lies between the sites, with 6 Nb at 2.76 Å. A site of Nb, which in the perfect crystal has 8 neighbours at a mean 2.83 Å, is empty, with 1 Nb at 2.57 Å and 6 Nb at 2.73 to 2.85 Å from its middle. A second has the same distances.", "nearest_atoms_Å": ["Cu 0.00 0.00 0.00", "Nb -2.30 -2.30 2.30", "Nb 2.30 2.30 -2.30", "Nb -2.34 -2.34 -0.85", "Nb 2.34 -0.85 -2.34", "Nb 2.34 2.34 0.85", "Nb 0.85 -2.34 2.34", "Nb -0.85 2.34 -2.34", "Nb -2.34 0.85 2.34", "Nb 2.51 -0.80 0.80", "Nb -2.51 0.80 -0.80", "Nb -0.80 2.51 0.80", "Nb 0.80 0.80 2.51", "Nb 0.80 -2.51 -0.80", "Nb -0.80 -0.80 -2.51"]}, "Bader_charges_and_volumes_in_PBEsol": "Cu -0.57 e and 17.7 Å³", "elastic_dipole_eV": {"PBEsol": [-13.3, -13.3, -13.3, 1.6, 1.6, -1.6], "r²SCAN": [-13.0, -13.0, -13.0, 2.5, 2.5, -2.5], "RPBE": [-11.4, -11.4, -11.4, 1.7, 1.7, -1.7]}, "relaxation_volume_Å3": {"PBEsol": -11.7, "r²SCAN": -11.9, "RPBE": -11.2}}, "hop": {"largest_moves_between_its_ends": "Cu by (1.7, 1.7, -1.7) Å", "barrier_eV": {"PBEsol": 0.93, "r²SCAN": 1.0, "RPBE": 0.86}, "migration_dipole_eV": {"PBEsol": [2.4, 2.4, 2.4, 1.6, 1.6, -1.6], "r²SCAN": [2.3, 2.3, 2.3, 2.5, 2.5, -2.5], "RPBE": [2.3, 2.3, 2.3, 1.7, 1.7, -1.7]}, "migration_volume_Å3": {"PBEsol": 2.1, "r²SCAN": 2.1, "RPBE": 2.3}, "slopes_of_the_barrier": {"meV_per_%_of_biaxial_strain": {"(1 1 0), (1 0 -1), (0 1 -1)": {"PBEsol": -52, "r²SCAN": -75, "RPBE": -54}, "(1 -1 0), (1 0 1), (0 1 1)": {"PBEsol": 29, "r²SCAN": 54, "RPBE": 30}}, "meV_per_%_of_strain_under_uniaxial_stress": {"[1 0 0], [0 1 0], [0 0 1]": {"PBEsol": -7, "r²SCAN": -7, "RPBE": -7}}}, "classical_rates_with_an_assumed_prefactor_of_1e13_per_s": {"at_400_°C": {"log10_of_hops_per_s": {"PBEsol": 6.0, "r²SCAN": 5.5, "RPBE": 6.6}, "factor_at_1_GPa_of_pressure": {"PBEsol": 0.8, "r²SCAN": 0.8, "RPBE": 0.78}, "range_of_the_methods_in_decades": 1.1}}}, "agreement_of_the_methods": "Each of the defect's volumes and slopes has 3 methods. Of the 5 that aren't close to zero, they agree on every sign, and their range is a median 8% of the largest size.", "series_in_PBEsol": {"hydrostatic_pressure": {"volume_change_%": [-1.5, 0.0, 1.5], "pressure_GPa": [2.82, 0.0, -2.65], "lowest_form": {"mean_distance_from_Cu_to_its_8_nearest_Nb_Å": [2.775, 2.793, 2.811], "mean_distance_from_an_empty_site_of_Nb_to_its_neighbours_Å": [2.674, 2.694, 2.715]}, "saddle": {"mean_distance_from_Cu_to_its_6_nearest_Nb_Å": [2.739, 2.757, 2.776], "mean_distance_from_an_empty_site_of_Nb_to_its_neighbours_less_any_that_has_left_its_site_Å": [2.737, 2.757, 2.777]}, "barrier_eV": [0.965, 0.929, 0.894]}, "biaxial_strain_on_(1 1 0)_unless_another_is_named": {"strain_%": [-2.0, -1.0, 0.0, 1.0, 2.0], "stress_GPa": [-2.98, -1.47, 0.0, 1.09, 1.8], "volume_change_per_unit_strain": 0.49, "lowest_form": {"plane": ["(1 1 0)", "(1 1 0)", null, "(0 1 -1)", "(0 1 -1)"], "mean_distance_from_Cu_to_its_8_nearest_Nb_Å": [2.779, 2.787, 2.793, 2.798, 2.803], "mean_distance_from_an_empty_site_of_Nb_to_its_neighbours_Å": [2.678, 2.686, 2.694, 2.7, 2.707]}, "saddle": {"plane": ["(1 -1 0)", "(1 -1 0)", null, "(1 1 0)", "(1 1 0)"], "mean_distance_from_Cu_to_its_6_nearest_Nb_Å": [2.759, 2.76, 2.757, 2.769, 2.771], "mean_distance_from_an_empty_site_of_Nb_to_its_neighbours_less_any_that_has_left_its_site_Å": [2.748, 2.753, 2.757, 2.765, 2.771]}, "barrier_eV": [0.895, 0.908, 0.929, 0.892, 0.869]}, "uniaxial_stress_along_[1 0 0]_unless_another_is_named": {"strain_%": [-1.0, 0.0, 1.0], "stress_GPa": [-1.64, 0.0, 1.69], "volume_change_per_unit_strain": 0.3, "lowest_form": {"direction": ["[0 1 0]", null, "[1 0 0]"], "mean_distance_from_Cu_to_its_8_nearest_Nb_Å": [2.789, 2.793, 2.797], "mean_distance_from_an_empty_site_of_Nb_to_its_neighbours_Å": [2.69, 2.694, 2.698]}, "saddle": {"mean_distance_from_Cu_to_its_6_nearest_Nb_Å": [2.754, 2.757, 2.762], "mean_distance_from_an_empty_site_of_Nb_to_its_neighbours_less_any_that_has_left_its_site_Å": [2.752, 2.757, 2.761]}, "barrier_eV": [0.939, 0.929, 0.935]}}, "run_times": ["PBEsol relaxation and search for lower states of the perfect supercell, in the DFT code (128 atoms): 72 s on 32 vCPUs (AMD EPYC).", "PBEsol relaxation and search for lower states, in the DFT code (127 atoms): 243 s on 32 vCPUs (AMD EPYC).", "PBEsol relaxations and searches for lower states under strain of the perfect supercell, in the DFT code, 6 runs (128 atoms): 153 to 750 s each on 32 vCPUs (AMD EPYC, AMD EPYC 9755, Intel Xeon).", "PBEsol relaxations and searches for lower states under strain, in the DFT code, 3 runs (127 atoms): 458 to 1,989 s each on 32 vCPUs (AMD EPYC, Intel Xeon).", "PBEsol saddle search, in the DFT code (127 atoms): 1,008 s on 32 vCPUs (Intel Xeon).", "PBEsol saddle search and search for lower states, in the DFT code (127 atoms): 239 s on 32 vCPUs (AMD EPYC).", "PBEsol saddle searches and searches for lower states under strain, in the DFT code, 3 runs (127 atoms): 720 to 2,683 s each on 32 vCPUs (AMD EPYC, AMD EPYC 9755, Intel Xeon).", "r²SCAN relaxation and search for lower states of the perfect supercell, in the DFT code (128 atoms): 108 s on 32 vCPUs (Intel Xeon).", "r²SCAN relaxation and search for lower states, in the DFT code (127 atoms): 567 s on 32 vCPUs (AMD EPYC).", "r²SCAN saddle search and search for lower states, in the DFT code (127 atoms): 773 s on 32 vCPUs (Intel Xeon).", "RPBE relaxation and search for lower states of the perfect supercell, in the DFT code (128 atoms): 79 s on 32 vCPUs (AMD EPYC).", "RPBE relaxation and search for lower states, in the DFT code (127 atoms): 459 s on 32 vCPUs (Intel Xeon).", "RPBE saddle search and search for lower states, in the DFT code (127 atoms): 468 s on 32 vCPUs (Intel Xeon)."]}